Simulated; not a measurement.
{"formula": "Y2AlSiC", "space_group": "P2_1/m", "property": "optical response and colour of a metal", "method": {"name": "r²SCAN", "program": "dft", "known_error": "In our tests on 21 metals, its reflectance near 633 nm missed the measured one by 4 percentage points in the median, but by 19 to 28 in copper, TiN and AuAl₂, and in an earlier test by 38 in VN."}, "notes": ["The spectrum is that of independent particles, without local fields or spin–orbit coupling. The free electrons' damping isn't calculated, but taken as 0.1 eV. The transitions between bands are smeared by 0.1 eV, and their lifetimes, which would smooth peaks and dips, are left out.", "A reflectance is a flat surface's at normal incidence, and the colour is that of its mirror reflection in daylight. They and ε are means over polarisations. The film is free-standing and has that mean ε, and the sunlight is AM1.5G. The sphere is far smaller than the wavelength, and a value for a range is a mean over photon energy.", "The lowest plasmon is taken as the first energy at which ε₁ rises through zero with an ε₂ under 2, or under 5 if that zero is sharp. The strongest peak of energy loss can lie far higher. Over 8 eV ε₁ often grazes zero, so the plasmon can be many eV wide, and another zero could have counted. Its energy hasn't been tested against measurement."], "values": {"unscreened_plasma_energy_of_free_electrons_eV": 2.72, "least_unscreened_plasma_energy_over_polarisations_eV": 1.82, "polarisation_of_plasmon_and_onset": "in the direction in which the crystal conducts best", "lowest_plasmon_eV": 15.21, "interband_onset_eV": null, "reflectance_percent": {"450 nm": 44, "550 nm": 43, "633 nm": 45, "650 nm": 46}, "permittivity_at_633_nm": {"ε1": 6.4, "ε2": 16}, "interband_ε2": {"0.5 eV": 18, "0.75 eV": 16, "1 eV": 12, "1.25 eV": 11, "1.5 eV": 13, "2 eV": 15, "3 eV": 12, "5 eV": 9.0}, "colour_CIELAB": {"L*": 72, "a*": 0, "b*": 0, "C*": 1}, "sunlight_absorbed_by_an_opaque_piece_percent": 56, "daylight_through_a_10_nm_film_percent": 30, "width_of_hyperbolic_range_eV": 0.0, "absorption_of_a_small_sphere_in_water_um2_per_um3": {"400 to 700 nm": 14, "700 to 1350 nm": 5.1}, "mean_interband_ε2_from_800_to_2500_nm": 13}, "structure": {"cell": {"a": 6.627, "b": 3.838, "c": 8.088, "beta": 107.53}, "sites": [["Y", "2e", 0.1816, 0.25, 0.3822], ["Y", "2e", 0.2013, 0.25, 0.964], ["Al", "2e", 0.5257, 0.25, 0.7457], ["Si", "2e", 0.7086, 0.25, 0.3043], ["C", "2e", 0.8306, 0.25, 0.8284]], "relaxed_in": "r²SCAN", "starting_structure": "a calculated one from the Alexandria database"}, "ground_state": {"method": "r²SCAN", "program": "dft", "energy_above_hull_meV_per_atom": 63, "magnetic_order": "none"}, "notes_on_the_results": {"notes": ["The free electrons' plasma energy is 2.72 eV (3.4 along b, 2.8 at 43° from c and 1.8 at 25° from a). The plasmon is given for light polarised in the direction in which the crystal conducts best. That polarisation's ε₁ first rises through zero at 0.87 eV, but with an ε₂ of 14 that is too damped to count as a plasmon. The lowest zero that is sharp, or has little loss, is the plasmon at 15.21 eV.", "Up to 8 eV, the mean ε₂ of the transitions between bands has a local peak of 18 at 1.8 eV. For light polarised in the direction in which the crystal conducts best, the ε₂ of the transitions between bands is already over 1 at 0.3 eV, the lowest energy that is looked at, so no onset is given. A clear window, in which it stays under 1 just above the plasmon, is looked for only where the plasmon lies under 5 eV.", "At 633 nm, depending on the polarisation, the reflectance runs from 42 to 50%, a contrast of 8 points.", "The absorption of a small sphere of it in water has no strong, clear peak between 0.5 and 5 eV, but rises to 54 μm² per μm³ by 5 eV. The sphere's plasmon needs ε₁ near −3.5 and a small ε₂.", "From 4.53 eV to 5.33 eV, ε₁ is negative for one polarisation and positive for another, and that is the widest of several such stretches. But to count as hyperbolic it has to be larger in size than ε₂ in both, and no such range is 0.05 eV wide. Within that stretch it comes nearest at 4.75 eV, where ε is −2.1 + 12i nearly perpendicular to the bc plane and 1.6 + 9.6i at 8° from c."]}, "run_times": {"this_property": ["r²SCAN single point with independent-particle optics (10 atoms, 320 k-points, 111 bands, k·p interpolation between the k-points): 33 s on 16 vCPUs (AMD EPYC)."]}}